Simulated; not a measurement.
{"formula": "Sr2NF", "space_group": "R-3m", "property": "lattice thermal conductivity", "of": {"temperature_K": 300}, "method": {"name": "the phonons' Boltzmann equation with three-phonon, four-phonon and isotope scattering, and wave-like tunnelling between branches, on forces from r²SCAN", "program": "The DFT code, phono3py 4.13 and FourPhonon 1.3, with our own scripts for the force constants", "known_error": "In our test of r²SCAN near 300 K on 7 crystals with such strongly damped phonons, it was typically a factor of 1.4 from the measured value, and mostly too low."}, "notes": ["The crystal is taken as perfectly ordered, and any mixing of its elements on one kind of site, as in a solid solution, would usually lower the conductivity, and greatly if their masses differ widely.", "The conductivity is a mean over directions, for the perfect lattice as it is at 0 K, whether or not that survives to this temperature.", "The force constants were fitted to the forces in 108 randomly displaced supercells, with Born charges found by perturbation theory with r²SCAN.", "The strongest bonds set the cubic forces' share, which says little of a loosely held atom.", "The carriers' medians are weighted by the heat that each mode carries, and that of the free path needn't be the product of the other two. These medians follow whichever modes still carry the heat, so more scattering can raise them.", "The carriers' speed along a direction is only its part that way, and the figures that name no direction are of the mean.", "Branches are counted from the lowest at each wavevector.", "The phonons' mesh has 3,249 wavevectors, and a listed mode's share of the heat is that of all its equivalent wavevectors together. The modes nearest Γ also stand for the longer waves that the mesh misses, so their shares, and those of the lowest frequencies, depend on the mesh. The four-phonon rates are sampled at random, so the lifetime and share of a mode that is scattered mostly that way can be far off.", "Tunnelling between branches is in the conductivity, and is left out of the shares of the heat and of the medians.", "Wavevectors q are in the reciprocal axes of the conventional cell.", "The remaining notes are on the crystal's structure and ground state.", "The gap in r²SCAN is typically 20 to 30% too narrow, by our tests."], "caution": "Some of these results are doubtful; see the notes after them.", "structure": {"cell": {"a": 3.772, "c": 18.341}, "sites": [["Sr", "6c", 0, 0, 0.2588], ["N", "3a", 0, 0, 0], ["F", "3b", 0, 0, 0.5]], "relaxed_in": "r²SCAN", "starting_structure": "a calculated one from the Alexandria database"}, "values": {"conductivity_W_per_m_K": 2.5, "conductivity_by_axis_W_per_m_K": {"a": 3.1, "b": 3.1, "c": 1.2}, "isotopically_pure_conductivity_W_per_m_K": 2.5, "conductivity_in_100_nm_grains_W_per_m_K": 2.2, "conductivity_by_axis_within_one_100_nm_grain_W_per_m_K": {"a": 2.8, "b": 2.8, "c": 1.1}, "frequency_below_which_heat_is_carried_in_100_nm_grains_cm-1": {"50%": 89, "90%": 329}, "percent_of_heat_by_the_lowest_three_branches_in_100_nm_grains": 70, "lattice_thermal_diffusivity_mm2_per_s": 1.2, "isochoric_heat_capacity_MJ_per_m3_K": 2.01, "heat_carriers": {"median_free_path_nm": 5.8, "median_speed_km_per_s": 2.6, "median_lifetime_ps": 2.3, "percent_of_heat_capacity_that_carries_half_the_heat": 3.7}, "heat_carriers_along_the_best_direction": {"median_speed_km_per_s": 2.2, "median_lifetime_ps": 2.3, "percent_of_heat_capacity_that_carries_half_the_heat": 2.3}, "heat_carriers_along_the_worst_direction": {"median_speed_km_per_s": 1.5, "median_lifetime_ps": 2.9, "percent_of_heat_capacity_that_carries_half_the_heat": 0.81}, "frequency_below_which_heat_is_carried_cm-1": {"50%": 83, "90%": 315}, "percent_of_heat_by_frequency_cm-1": {"0 to 50": 24, "50 to 100": 41, "100 to 150": 17, "150 to 200": 6, "200 to 250": 1, "250 to 300": 0, "300 to 350": 4, "350 to 400": 5, "over 400": 2}, "percent_of_heat_by_branch": {"1": 19, "2": 30, "3": 25, "4": 5, "5": 2, "6": 2, "7 to 12": 17}, "modes_that_carry_the_most_heat": [{"branch": 3, "at": "q = (1/19, 0, 0)", "equivalent_wavevectors": 6, "frequency_cm-1": 28, "speed_km_per_s": 5.2, "lifetime_ps": 18, "percent_of_heat": 3.6}, {"branch": 2, "at": "q = (1/19, 0, 0)", "equivalent_wavevectors": 6, "frequency_cm-1": 17, "speed_km_per_s": 3.2, "lifetime_ps": 36, "percent_of_heat": 2.8}, {"branch": 1, "at": "q = (1/19, 0, 1/3)", "equivalent_wavevectors": 6, "frequency_cm-1": 21, "speed_km_per_s": 2.6, "lifetime_ps": 35, "percent_of_heat": 1.8}, {"branch": 2, "at": "q = (2/19, 0, 1/3)", "equivalent_wavevectors": 6, "frequency_cm-1": 38, "speed_km_per_s": 2.9, "lifetime_ps": 34, "percent_of_heat": 1.5}, {"branch": 2, "at": "q = (0, 1/19, 1/3)", "equivalent_wavevectors": 6, "frequency_cm-1": 22, "speed_km_per_s": 2.7, "lifetime_ps": 23, "percent_of_heat": 1.3}, {"branch": 2, "at": "q = (1/19, 0, 1/3)", "equivalent_wavevectors": 6, "frequency_cm-1": 24, "speed_km_per_s": 2.9, "lifetime_ps": 20, "percent_of_heat": 1.3}, {"branch": 3, "at": "q = (2/19, 1/19, 0)", "equivalent_wavevectors": 12, "frequency_cm-1": 73, "speed_km_per_s": 4.8, "lifetime_ps": 5.1, "percent_of_heat": 1.2}, {"branch": 3, "at": "q = (1/19, 1/19, 0)", "equivalent_wavevectors": 6, "frequency_cm-1": 48, "speed_km_per_s": 5.0, "lifetime_ps": 6.4, "percent_of_heat": 1.0}], "heat_capacity_weighted_anharmonic_linewidth_percent_of_frequency": 5.7, "that_linewidth_without_four_phonon_scattering_percent": 3.5, "cubic_forces_at_classical_thermal_displacements_percent_of_harmonic": 17, "four_phonon_percent_of_heat_carrying_phonons_scattering": 21, "tunnelling_percent_of_conductivity": 10}, "ground_state": {"method": "r²SCAN", "program": "dft", "energy_above_hull_meV_per_atom": 0, "magnetic_order": "none"}, "notes_on_the_results": {"notes": ["The conductivity would be 43% higher without four-phonon scattering, and 1% lower in the relaxation-time approximation. The rise without four-phonon scattering is more than those collisions' share suggests, partly since it rests on modes with little other scattering, which are sampled coarsely.", "Our own correction for the longest sound waves, which phono3py's mesh samples poorly, gives 5% of the conductivity.", "The grains' walls are taken to scatter every phonon. The conductivity in grains includes 0.25 W/(m K) of tunnelling, which was calculated again with the walls' scattering added to the modes' widths. The values by axis within one grain include tunnelling.", "Tunnelling isn't calculated again for the mean values without four-phonon scattering and with one isotope of each element, but is held at 0.25 W/(m K).", "By the fitted force constants, the lowest optical mode at Γ is 108 cm⁻¹, moving the atoms mostly perpendicular to c, with 100% of its kinetic energy on Sr; and the lowest mode of the waves that double the cell, at q = (0, 0, 3/2), is 46 cm⁻¹, moving the atoms mostly perpendicular to c, with 95% of its kinetic energy on Sr. A mode can be low because its atoms are heavy, so these shares needn't show which atom is held most loosely.", "At 300 K its phonons are strongly damped. Heat then also shifts their frequencies, which is left out, and can change the value by a third or more.", "A separate calculation of its harmonic spectrum, by frozen waves, found no imaginary mode at its own wavevectors."]}, "run_times": {"this_property": ["Drawing of randomly displaced supercells: 1 s on 4 vCPUs (Intel Xeon).", "r²SCAN single point, 14 runs: from 8 s to 17 s (both of those: 32 atoms, 18 k-points) on 16 vCPUs, summing to 2.6 min.", "r²SCAN single point, 98 runs: from 9 s (16 atoms, 3×3×3 k-mesh) to 22 s (32 atoms, 12 k-points) on 4 vCPUs (AMD EPYC), summing to 25 min.", "r²SCAN DFPT permittivity and Born charges with their ground state (4 atoms, 196 k-points, further k-points of its own for the field's response): 16 s on 4 vCPUs (AMD EPYC).", "phono3py and FourPhonon, phonon Boltzmann transport with three-phonon scattering and randomly sampled four-phonon processes, after a fit of force constants to given forces (4 atoms, 3,249 three-phonon q-points): 2.4 min on 16 vCPUs (AMD EPYC).", "Together these used 3.0 vCPU-hours."]}}